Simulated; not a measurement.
{"formula": "MgWO4", "space_group": "P2/c", "property": "infrared spectrum", "method": {"name": "r²SCAN, from the harmonic vibrations at Γ and the Born charges", "program": "dft", "known_error": "In our tests of r²SCAN on 200 measured infrared and Raman lines of 41 crystals, half of the frequencies were within 1.6% and nine in ten within 7%, soft ones worst, but no intensity was compared with a measurement."}, "notes": ["By symmetry, the optical modes are 8Ag + 10Bg, seen in Raman spectra alone; and 7Au + 8Bu, seen in infrared spectra alone.", "Only a few kinds of bond are examined in naming a mode's motion, so it may also stretch others.", "The lines are at their harmonic, transverse frequencies. Stability away from Γ wasn't calculated. Intensities are areas, averaged over directions and for a mole of the formula as it's written. A relative one has the largest as 100, and is null where symmetry forbids the line. Brackets give the direction of the field that is absorbed. Only the main shares of the kinetic energy are given.", "The values leave out spin–orbit coupling.", "The remaining notes are on the crystal's structure and ground state.", "A crystal with this formula and space group has been made, but this one began from another, predicted structure, and needn't have the same arrangement of atoms.", "In a wide-gap oxide of Ti, V, Nb, Ta, Mo or W, the gap in r²SCAN is typically 0 to 15% below the measured edge of absorption, by our tests."], "values": {"infrared_active_lines": 15, "strongest_line_cm-1": 657, "its_intensity_km_per_mol": 1099, "total_intensity_km_per_mol": 5605, "highest_polar_longitudinal_frequency_cm-1": 929, "lines": [{"frequency_cm-1": 95, "symmetry": "Bg", "relative_intensity": null, "raman_active": true, "kinetic_energy": "W 72%, O 25%"}, {"frequency_cm-1": 123, "symmetry": "Bu (⊥ b)", "relative_intensity": 0, "raman_active": false, "kinetic_energy": "O 95%"}, {"frequency_cm-1": 126, "symmetry": "Bg", "relative_intensity": null, "raman_active": true, "kinetic_energy": "O 82%, W 15%"}, {"frequency_cm-1": 159, "symmetry": "Ag", "relative_intensity": null, "raman_active": true, "kinetic_energy": "W 67%, O 24%"}, {"frequency_cm-1": 196, "symmetry": "Bg", "relative_intensity": null, "raman_active": true, "kinetic_energy": "O 94%"}, {"frequency_cm-1": 218, "symmetry": "Bg", "relative_intensity": null, "raman_active": true, "kinetic_energy": "W 70%, Mg 19%"}, {"frequency_cm-1": 221, "symmetry": "Bu (⊥ b)", "relative_intensity": 4, "raman_active": false, "kinetic_energy": "Mg 57%, O 22%, W 21%"}, {"frequency_cm-1": 235, "symmetry": "Ag", "relative_intensity": null, "raman_active": true, "kinetic_energy": "O 84%"}, {"frequency_cm-1": 301, "symmetry": "Ag", "relative_intensity": null, "raman_active": true, "kinetic_energy": "O 90%"}, {"frequency_cm-1": 304, "symmetry": "Au (∥ b)", "relative_intensity": 31, "raman_active": false, "kinetic_energy": "O 61%, Mg 39%"}, {"frequency_cm-1": 311, "symmetry": "Bu (⊥ b)", "relative_intensity": 42, "raman_active": false, "kinetic_energy": "O 84%"}, {"frequency_cm-1": 325, "symmetry": "Bg", "relative_intensity": null, "raman_active": true, "kinetic_energy": "O 50%, Mg 49%"}, {"frequency_cm-1": 329, "symmetry": "Ag", "relative_intensity": null, "raman_active": true, "kinetic_energy": "Mg 81%"}, {"frequency_cm-1": 330, "symmetry": "Au (∥ b)", "relative_intensity": 0, "raman_active": false, "kinetic_energy": "O 45%, Mg 34%, W 21%"}, {"frequency_cm-1": 339, "symmetry": "Bg", "relative_intensity": null, "raman_active": true, "kinetic_energy": "Mg 71%, W 24%"}, {"frequency_cm-1": 359, "symmetry": "Bu (⊥ b)", "relative_intensity": 60, "raman_active": false, "kinetic_energy": "Mg 85%"}, {"frequency_cm-1": 380, "symmetry": "Bu (⊥ b)", "relative_intensity": 44, "raman_active": false, "kinetic_energy": "O 67%, Mg 27%"}, {"frequency_cm-1": 380, "symmetry": "Bg", "relative_intensity": null, "raman_active": true, "kinetic_energy": "Mg 53%, O 44%"}, {"frequency_cm-1": 387, "symmetry": "Au (∥ b)", "relative_intensity": 15, "raman_active": false, "kinetic_energy": "O 83%, Mg 17%"}, {"frequency_cm-1": 400, "symmetry": "Ag", "relative_intensity": null, "raman_active": true, "kinetic_energy": "O 94%"}, {"frequency_cm-1": 411, "symmetry": "Au (∥ b)", "relative_intensity": 2, "raman_active": false, "kinetic_energy": "O 98%"}, {"frequency_cm-1": 469, "symmetry": "Bu (⊥ b)", "relative_intensity": 52, "raman_active": false, "kinetic_energy": "O 88%", "motion": "stretches W–O"}, {"frequency_cm-1": 523, "symmetry": "Au (∥ b)", "relative_intensity": 4, "raman_active": false, "kinetic_energy": "O 99%", "motion": "stretches W–O"}, {"frequency_cm-1": 554, "symmetry": "Bg", "relative_intensity": null, "raman_active": true, "kinetic_energy": "O 99%", "motion": "stretches W–O"}, {"frequency_cm-1": 555, "symmetry": "Bu (⊥ b)", "relative_intensity": 66, "raman_active": false, "kinetic_energy": "O 97%", "motion": "stretches W–O"}, {"frequency_cm-1": 622, "symmetry": "Ag", "relative_intensity": null, "raman_active": true, "kinetic_energy": "O 100%", "motion": "stretches W–O"}, {"frequency_cm-1": 657, "symmetry": "Au (∥ b)", "relative_intensity": 100, "raman_active": false, "kinetic_energy": "O 92%", "motion": "stretches W–O"}, {"frequency_cm-1": 710, "symmetry": "Bg", "relative_intensity": null, "raman_active": true, "kinetic_energy": "O 97%", "motion": "stretches W–O"}, {"frequency_cm-1": 724, "symmetry": "Ag", "relative_intensity": null, "raman_active": true, "kinetic_energy": "O 99%", "motion": "stretches W–O"}, {"frequency_cm-1": 771, "symmetry": "Bu (⊥ b)", "relative_intensity": 75, "raman_active": false, "kinetic_energy": "O 90%", "motion": "stretches W–O"}, {"frequency_cm-1": 813, "symmetry": "Bg", "relative_intensity": null, "raman_active": true, "kinetic_energy": "O 93%", "motion": "stretches W–O"}, {"frequency_cm-1": 886, "symmetry": "Au (∥ b)", "relative_intensity": 14, "raman_active": false, "kinetic_energy": "O 99%", "motion": "stretches W–O"}, {"frequency_cm-1": 919, "symmetry": "Ag", "relative_intensity": null, "raman_active": true, "kinetic_energy": "O 97%", "motion": "stretches W–O"}]}, "structure": {"cell": {"a": 5.428, "b": 5.452, "c": 5.526, "beta": 116.69}, "sites": [["Mg", "2e", 0, 0.1315, 0.25], ["W", "2f", 0.5, 0.6497, 0.25], ["O", "4g", 0.222, 0.1359, 0.6739], ["O", "4g", 0.3104, 0.3854, 0.349]], "relaxed_in": "r²SCAN", "starting_structure": "a calculated one from the Alexandria database"}, "ground_state": {"method": "r²SCAN", "program": "dft", "energy_above_hull_meV_per_atom": 51, "magnetic_order": "none"}, "notes_on_the_results": {"notes": ["The Born charges, as means over directions and each element's atoms, are 2.58 for Mg, 5.64 for W and −2.05 for O. A line's dipole needn't follow from the mean Born charges, since their principal values run from 1.89 to 3.12 for Mg, from 4.52 to 7.08 for W and from −3.81 to −0.80 for O.", "The remaining notes are on the crystal's structure and ground state.", "The crystal lies 51 meV per atom above another structure of this formula, a measured one (COD 9013903) in space group P2/c too but 10% smaller in volume."]}, "run_times": {"this_property": ["r²SCAN DFPT Γ-point phonons, permittivity and Born charges with their ground state (12 atoms, 72 k-points, further k-points of its own for the field's response): 21 s on 16 vCPUs (AMD EPYC)."]}}